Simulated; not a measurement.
{"formula": "Zr2Ni3CuAl2", "space_group": "P3m1", "property": "plasma frequency and Fermi velocity", "method": {"name": "r²SCAN", "program": "The DFT code and BoltzTraP2 26.3.1", "known_error": "In our tests on 28 metals, its plasma frequencies missed the measured ones by 13% in the median and were mostly too high, most of all in the magnets Fe and FeSn, at 1.7 and 2.6 times the measured."}, "notes": ["BoltzTraP2 interpolated the bands from 564 irreducible k-points. The sums over the Fermi surface are at 300 K, without spin–orbit coupling. The plasma frequency is Drude's, unscreened. All electrons are taken to have one mean free path λ, which isn't calculated. Correlations that make electrons heavier are left out."], "structure": {"cell": {"a": 4.11, "c": 8.026}, "sites": [["Zr", "1a", 0, 0, 0], ["Zr", "1b", "1/3", "2/3", 0.4875], ["Ni", "1a", 0, 0, 0.326], ["Ni", "1a", 0, 0, 0.6638], ["Ni", "1b", "1/3", "2/3", 0.156], ["Cu", "1b", "1/3", "2/3", 0.8265], ["Al", "1c", "2/3", "1/3", 0.244], ["Al", "1c", "2/3", "1/3", 0.7288]], "relaxed_in": "r²SCAN", "starting_structure": "a calculated one from the Open Quantum Materials Database"}, "values": {"plasma_frequency_eV": 3.42, "rms_fermi_velocity_1e5_m_per_s": 4.29, "resistivity_times_mean_free_path_1e-16_ohm_m2": 18.9, "lowest_plasma_frequency_eV": 2.14, "highest_plasma_frequency_eV": 3.9, "resistivity_times_mean_free_path_along_best_axis_1e-16_ohm_m2": 14.9, "resistivity_times_mean_free_path_along_worst_axis_1e-16_ohm_m2": 40.8}, "ground_state": {"method": "r²SCAN", "program": "dft", "energy_above_hull_meV_per_atom": 0, "magnetic_order": "none"}, "notes_on_the_results": {"notes": ["The plasma frequency is 3.90 eV in the ab plane and 2.14 along c, with a root mean square of 3.42. On their own k-mesh, these sums have 0.36 states per eV and atom at the Fermi level.", "The resistivity times λ is 14.9 × 10⁻¹⁶ Ω m² in the ab plane and 40.8 along c, with a harmonic mean of 18.9."]}, "run_times": {"this_property": ["r²SCAN single point with band energies (8 atoms, 450 k-points, bands at 84 k-points): 22 s on 4 vCPUs (AMD EPYC).", "r²SCAN single point with band energies, 4 runs (8 atoms, 450 k-points): from 10 s (bands at 198 k-points) to 18 s (bands at 564 k-points) on 16 vCPUs (AMD EPYC), summing to 61 s.", "BoltzTraP2, band interpolation and Boltzmann transport, 3 runs (8 atoms, 6 bands): from 4 s (84 irreducible k-points) to 8 s (564 irreducible k-points) on 4 vCPUs (Intel Xeon), summing to 17 s.", "Together these used 19 vCPU-minutes."]}}